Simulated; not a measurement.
{"film": "Ti5Si3", "face": "Ti₅Si₃(0001)", "precursor": "TiCpCl3", "co_reactants": ["SiHCl3", "H2"], "abbreviations": {"CpH": "cyclopentadiene, C5H6", "Cp": "cyclopentadienyl, C5H5"}, "about": "A calculated cycle of thermal atomic layer deposition (ALD), in growth on one face of the film itself, so it says nothing of nucleation on another material. Its values are calculated, and use a measurement only where they say so. The precursor and the process may never have been tried, and volatility wasn't calculated. * marks an adsorbed species, (g) a gas and (s) a solid. Formulas show which atoms are joined, and no multiple bonds.", "caveat": "In rev-vdW-DF2's tests of this slab with Cl, CO and an adatom, a finer k-mesh than the energies' moved an energy of adsorption by up to 0.005 eV (0.2%), and more held layers by 0.08 eV (3.8%), where the percentages are of those energies' mean size. The moments lie in the slab's held underside, and the calculated crystal has none. They vary by a few μB a cell with the method and the k-mesh, at little cost in energy. r²SCAN+rVV10 would make the clean slab a stronger magnet, and 10 meV an atom lower than without spin, but that state isn't used.", "series": ["Thermal ALD on Ti₅Si₃(0001) with SiHCl3 and then H2, in which the metal's precursor changes", "Thermal ALD on Ti₅Si₃(0001) from TiCpCl3, in which the co-reactant changes", "Thermal ALD from TiCpCl3 and SiHCl3 and then H2, in which the film or its face changes"], "conditions": "TiCpCl3 at 10 Pa for 2 s, then SiHCl3 at 100 Pa for 10 s, then H2 at 100 Pa for 10 s, each followed by 5 s in vacuum.", "method": {"slab": "The slab was cut from the crystal at rev-vdW-DF2's lattice (a = 7.444, c = 5.105 Å), and is 7.7 Å thick, with its lowest 53% of atoms held and Si and Ti outermost. In rev-vdW-DF2 it had the lowest surface energy of 13 endings of 3 low-index faces that aren't polar, each in its smallest cell, at chemical potentials midway between those of the film's equilibria with its two neighbouring solids. It's a magnet in rev-vdW-DF2, with up to 0.3 μB on an atom, and the learned potentials that proposed its structures take no spin.", "dft": "Plane-wave PAW DFT in our DFT code. Each adsorbed fragment and each step was calculated alone on a slab about 11 to 14 Å wide. Learned potentials proposed poses and paths, and rev-vdW-DF2 gave the structures and the adsorbates' harmonic vibrations. r²SCAN+rVV10, optB88-vdW and RPBE are single points on those. optB88-vdW is close kin to rev-vdW-DF2, so their agreement shows little. RPBE has no dispersion, and can leave a molecule unbound on those structures, which acts as a false barrier to its landing, so its kinetics means little for bulky precursors. r²SCAN+rVV10 would make this slab a magnet, so for states with a moment it ran without spin, and rev-vdW-DF2's change with spin was added. ", "network": "The steps were listed by rule: the loss of each ligand, the scissions of small fragments, chosen transfers of H and of ligands, and the ways to volatile products. A step outside that list may be faster. A metal complex or silane that any of our cycles doses is taken only in the pose in which it lands, even where a step makes it on the face. Some have a form that is lower by 0.2 to about 2 eV, so such a step can be far too slow. A larger ligand breaks down only by the one or two routes that a rough search with the learned potential PET-MAD found easiest, and takes H in one order. That choice matters: for one Ru precursor, adding other cycles' carbon fragments cut the growth 7 to 600 times, and the precursor's own deposition thousands of times.", "rates": "Harmonic transition-state theory, on the adsorbates' own modes less a saddle's lowest, with those under 50 cm⁻¹ raised to that, and ideal gases with their full entropy. There's no tunnelling, and equivalent paths count once. Diffusion and a molecule's landing in its adsorbed state are assumed to have no barrier. An atom joins or leaves a solid, with no barrier, as a bare adatom. On a flat face a lone one usually lies well above the solid, so the last ligand may leave more easily at a real step or island. A metal atom can also do so with one of the face's O, as at a kink, and in a further run with one halogen. Either can give etching, which may or may not be real. Where DFT's layers of a compound film's own elements, or of Al or Zn, gather into islands, atoms also pass straight between those and the solids, which can speed etching as well as growth, though a step's values are a lone adatom's. Other atoms first have to leave theirs.", "simulation": "Our own mean-field rate equations, with 15 sites a nm² and nothing fitted to measurements, ran from the clean face for up to 100 cycles. Residues can go on building up for thousands, so even a growth that isn't marked as still changing may later fall, or stop. By-products never return, one with a metal, Si or B but no C or H leaves no faster than its vapour pressure in that functional allows (where it isn't also a reactant, and the calculated solids and 100 Pa of O2 can make it up; RPBE's is often many powers of ten above the others', and can give false etching), and the face keeps its structure. In a cycle, residues stay on top and block the face, and a solid that their chemical potentials favour is only noted. The precursor was also run by itself, on the steps that all its cycles on this face share, and once more with its metal's carbides, nitrides, oxides and phosphides free to grow and one atomic layer of the film within reach. Any carbon of its own can also become graphite, with no barrier, in a third such run, and in no other. In those three its own O, and its N except on a nitride, are crowded as its other fragments are. No other solid has a surface of its own, so the model can miss the growth of an oxide that ends a real window. The cycles ended sooner only where they repeated exactly, or were very slow to integrate. Any others are marked as still changing if their deposit varied by over 5% plus 0.005 atoms a nm² in the last 30, unless they swing. A swing's mean can depend on the time steps. The metal and each calculated compound of the film's two elements can grow, with no barrier to nucleation or to mixing, though a bare metal atom reaches a compound only through its pure solid, and one atomic layer of the earlier film can react in each cycle, or in the whole of a reactant's run by itself. Many windows rest on that depth. Si or B that nothing takes up stays adsorbed, so its dose limits itself by assumption. Bare foreign adatoms that are under 1e-20 a site name no solid, unless the face also holds islands of them, or bare carbon chains.", "crowding": "A fragment's binding weakens as in DFT's layers of it, or of one with the same two or more atoms other than H, and steeply beyond the densest, which a small cell can make too sharp for a large ligand. Any other, and NH3, is raised by the layer's spreading pressure times its van der Waals footprint, and if it's volatile by at most its binding. Any attraction in DFT's layers is left out, unless single atoms gather into islands. A gas with a calculated vapour pressure counts as volatile above 1e-4 Pa, a sharp switch that can itself start or stop the growth. Only this cycle's own layers lend their curves, so another cycle on this face may crowd the same fragment differently. A molecule that may lie on top of the layer takes almost no room, so one that evaporates slowly can pile up past a layer. A metal complex's saddle is raised as its reactants are, and any other by the mean of its two sides. There are no hydrogen bonds between unlike species, so NH3 and H2O are hindered too much. In 5678 of our rev-vdW-DF2 calculations of a fragment or a saddle in a layer of another, made after this rule was chosen, the mean rise was 0.52 eV, and 0.80 eV by this rule, whose mean error was 0.50 eV (77% of the rises' mean size). 40% of those layers were of O, CO, Cl or F, and 75% on pure metals. A full layer can jam, since a step's products need their whole size in it, which can give a false lack of growth. Growth can be very sensitive to those sizes: making one residue 7% smaller cut one cycle's a hundredfold, and giving fragments that differ only in H their own sizes, in place of one, moved some onsets by over 200 K, in several functionals alike. The model also assumes that H crowds only H, that bare metal atoms crowd only each other, that a co-reactant's own O, N, halogen, Si, B, Al or Zn species crowd only each other (but for O beside a halide or oxide precursor), and that all the rest crowd each other. In DFT's layers those groups do crowd each other. The assumption stands in for a real layer's defects and for reactions on top of it, so the groups' amounts can add up to more than a real face holds. One further run has a single group. Where a layer was calculated in two cells, and its lone fragment binds more strongly in the wider one than in the narrower, that gain is left out, as is any smaller repulsion."}, "checks_against_measurements": ["This model missed our pass mark against published processes (70% of each outcome right, and temperatures within 50 K, better than guessing their median and 75% in order). So did an earlier version, whose cases guided its changes. It ran at its own doses, on flat faces, and is fitted to no case, but wasn't built blind to any. Growth counted, self-limited or not, at any temperature that the paper tried, unless one foreign solid stayed favoured. The figures are rev-vdW-DF2's. Its new cases are too few for a pass. Of 6 processes that grew the metal, it grew it in 3, but all of those are just old cases with one more dose. In 6 that grew an oxide or a nitride, it grew no metal, but nothing else either. For 7 precursors, its temperatures of decomposition were a mean 219 K from the published ones (42% of the absolute temperature; +162 K with its sign), or 120 K (23%; +40 K) if their carbon can become graphite, against 85 K for guessing their median. Many of the published ones are only upper bounds, and one is disputed. On the old cases, which are no test of the changes, it grew the metal in 19 of the 24 that did (RPBE in 4, and rev-vdW-DF2 in 2 if every adsorbate crowds every other), and wrongly in 3 of the 11 that didn't. It was off by 78 K (16%; +58 K) in 18 lowest reported temperatures of growth, against 47 K for guessing, and by 267 K (50%; +255 K) in 8 of decomposition, or 126 K (24%; +37 K) with graphite, against 86 K. Temperatures outside 50 to 650 °C count as those ends, and without graphite 9 of the 15 precursors didn't decompose below 650 °C. Most of the processes that grew the metal burn the ligands of Ru, Rh or Ir, and none confirms the model's growth from a chloride, or of a silicide or an aluminide.", "The model also missed our pass mark on published processes for Co, Cu, Ni, Pt, W and four nitrides, with no silicide or aluminide among them. They were listed beforehand, but the model was then changed after runs on closely related cycles, and a few weren't calculated. In rev-vdW-DF2 it grew the metal in 13 of 15 that did (7 if every adsorbate crowds every other, and 4 in RPBE), though two of those were only a Cu precursor's own decomposition. The count stayed at 13 until more of nitrogen's steps were added, which made it 14, but that came after these results had been seen, so the gain is no test. It grew the metal in just 2 of 12 more that had been set aside as poorer tests. It grew a conducting nitride in 2 of 10 that did, and only from 450 °C. Of 28 that gave an oxide, another nitride or nothing, it wrongly grew the conductor in 11 (4 with that crowding), and nothing in 14. With O₂ or O₃ as the only co-reactant, all 12 processes of Co, Cu, Ni and W really gave oxides, but it gave the metal in 7. It was off by a mean 122 K (23% of the absolute temperature; +89 K with its sign) in 11 lowest reported temperatures of growth, most of all on the nitrides, against 79 K for guessing their median. In 11 temperatures of decomposition, many only bounds and none on Cu or Ni, it was off by 264 K (51%; +264 K), or 135 K (26%; +84 K) with graphite, against 66 K. Those figures count as 650 °C the 2 that didn't grow below that, and the 7 that didn't decompose (1 with graphite).", "Against the tabulated enthalpies of 26 whole reactions of 12 precursors (halides, carbonyls and RuO₄), for each molecule of precursor, the mean absolute error was 1.57 eV (47% of the mean size) in rev-vdW-DF2, 1.59 (47%) in r²SCAN+rVV10, 1.94 (57%) in optB88-vdW and 1.76 (52%) in RPBE. Every one was too far uphill in every method, so the methods' spread doesn't show this error. VASP repeated three of them in all but RPBE, and was a further 0.05 to 0.36 eV uphill (2% to 13% of the error). In rev-vdW-DF2, 93 differences between them of over 0.3 eV (5.1 on average) were 15% off, and 95% had the right sign. So rev-vdW-DF2 missed our pass mark (0.5 eV and 15%). For 3 that burn two precursors' ligands, the mean absolute error was 5.53 eV (8.9% of the mean size) in rev-vdW-DF2, 4.46 (7.1%) in r²SCAN+rVV10, 5.67 (9.1%) in optB88-vdW and 4.88 (7.8%) in RPBE. So rev-vdW-DF2 missed our pass mark (the same).", "Against 15 barriers of small molecules on Ru, Rh, Ir and NiAl, derived from measurements (three are those of functionals that match molecular beams, one of them RPBE), the mean absolute error was 0.41 eV (46% of the mean size) in rev-vdW-DF2, 0.50 (55%) in r²SCAN+rVV10, 0.35 (39%) in optB88-vdW and 0.16 (18%) in RPBE. On average rev-vdW-DF2 put the 7 from the gas 0.56 eV (77%) too low, the 5 splittings on the surface 0.29 eV (31%) too low and the 3 recombinations 0.28 eV (22%) too high. In rev-vdW-DF2, 29 differences between them of over 0.2 eV (0.87 on average) were 58% off, and 86% had the right sign. So rev-vdW-DF2 missed our pass mark (0.2 eV and 25%, with differences under 50% off and 85% right in sign). RPBE met it. Trends between faces are barely tested. No measured case had a halogen, a precursor or a large ligand, or was on Mo or a silicide.", "Against 9 binding energies of H, O and small molecules on Ru, Rh and Ir, derived from measurements, the mean absolute error was 0.33 eV (29% of the mean size) in rev-vdW-DF2, 0.49 (43%) in r²SCAN+rVV10, 0.33 (29%) in optB88-vdW and 0.29 (25%) in RPBE. In rev-vdW-DF2, all of them were too strong. RPBE's error is mostly that of NH₃ and two alkanes, which it binds too weakly or not at all. In rev-vdW-DF2, 7 differences between them of over 0.2 eV (0.61 on average) were 25% off, and 100% had the right sign. So rev-vdW-DF2 missed our pass mark (0.2 eV and 25%, with differences under 50% off and 85% right in sign). Trends between faces are barely tested. No measured case had a halogen, a precursor or a large ligand, or was on Mo or a compound."], "this_network": {"fragments": 71, "steps": {"with a saddle": 84, "with no saddle on their lowest proposed path": 8, "with an estimated top": 11, "dropped, since a fragment of theirs falls apart by itself": 1}, "layers": 14}, "how_steps_are_given": "Each functional's list is the reaction energy and the barrier (electronic, in eV), and log10 of the rate constant per second at 200, 300 and 400 °C. All are for the bare face, and count from reactants that lie apart, so crowding changes them. A rate is the constant times each reactant's coverage, and a landing's is for one site at its dose's pressure. The bonds and the prefactor are rev-vdW-DF2's, and the prefactor goes with the electronic barrier at 300 °C. The lists of fastest steps rank only scissions, chosen transfers and desorption, and not additions or most other reverse steps, which may be faster.", "cycle": {"simulation": "rev-vdW-DF2's at 400 °C", "outcome": "etching, with solid C favoured; a dose converts or removes nearly all of the main solid within reach, so the amounts may depend on that assumed depth", "route": "A closed route for one unit of film, which doesn't run at any useful rate. It's pieced together from the commonest steps in any of that simulation's cycles, with a preference for taking up a co-reactant and for ordinary by-products. On balance this route takes up no H2.", "net": {"reaction": "5 TiCpCl3(g) + 27 SiHCl3(g) → Ti5Si3(s) + 24 SiCl4(g) + 5 CpH(g) + 11 H2(g)", "electronic energy, and free energy at 200, 300 and 400 °C with each gas at 1 bar, in eV": {"rev-vdW-DF2": [7.02, 4.35, 3.87, 3.41], "r²SCAN+rVV10": [7.51, 4.83, 4.36, 3.9], "optB88-vdW": [8.3, 5.63, 5.15, 4.69], "RPBE": [7.79, 5.11, 4.64, 4.17]}, "agreement": "The functionals agree on the sign at 300 °C, where they differ by up to 1.28 eV, or 28% of its mean size.", "by_other_methods": {"about": "Enthalpy at 298 K, partly from measurement. The gases and the solid's free atoms are in each method, in Gaussians, with rev-vdW-DF2's vibrations. The atoms condense by their elements' measured enthalpies of sublimation (CRC Handbook, 2000), and a compound forms from its elements in rev-vdW-DF2. It has no spin–orbit coupling, whose lowering of a heavy atom would put deposition further downhill. No rate or simulation uses it. Against the tabulated enthalpies of 12 reductions of gaseous halides and oxides by H₂, the mean absolute error was 0.46 eV (20% of the mean size) in ωB97M-V, 0.55 (23%) in ωB97M(2) and 0.35 (15%) in CCSD(T). So ωB97M-V missed our pass mark (0.5 eV and 15%). On the 26 reactions by which the slabs' methods were checked, the mean absolute error was 0.72 eV (21% of the mean size) in ωB97M-V, 0.85 (25%) in ωB97M(2) and 0.32 (9.4%) in CCSD(T). On the 3 that burn ligands, the mean absolute error was 1.68 eV (2.7% of the mean size) in ωB97M-V, 1.68 (2.7%) in ωB97M(2) and 0.32 (2.1%) in CCSD(T) (on the 1 that gave a value). No scored case had Rh or Ir.", "enthalpy_at_25_°C_eV": {"CCSD(T)": 5.18, "ωB97M-V": 1.95, "ωB97M(2)": 4.89}}}, "doses": [{"dose": "TiCpCl3", "sum": "5/3 Ti5Si3(s) + 5 TiCpCl3(g) → 40/3 Ti* + 5 cyclo[CCCCHCH]* + 5 SiCl3* + 15 H*", "steps": [{"step": "TiCpCl3(g) → TiCpCl3*", "times": "5", "rev-vdW-DF2": [-2.57, 0.0, 3.7, 3.7, 3.7], "r²SCAN+rVV10": [-2.69, 0.0, 3.7, 3.7, 3.7], "optB88-vdW": [-2.6, 0.0, 3.7, 3.7, 3.7], "RPBE": [-1.03, 0.0, 3.7, 3.7, 3.7]}, {"step": "TiCpCl3* → TiCpCl2* + Cl*, with no saddle by assumption", "times": "5", "note": "Many starts of TiCpCl3* fell apart as they relaxed on the learned potential PET-MAD, so the simulation lets it split and rejoin with no saddle, beside any path that has one. DFT didn't test that.", "reaction_energy_eV": {"rev-vdW-DF2": -2.63, "r²SCAN+rVV10": -2.61, "optB88-vdW": -2.4, "RPBE": -1.79}}, {"step": "TiCpCl2* → TiCpCl* + Cl*", "times": "5", "rev-vdW-DF2": [-0.6, 0.41, 8.7, 9.4, 9.9], "r²SCAN+rVV10": [-0.71, 0.35, 9.4, 10.0, 10.4], "optB88-vdW": [-0.6, 0.37, 9.1, 9.7, 10.2], "RPBE": [-0.51, 0.35, 9.4, 10.0, 10.4], "bonds_at_the_saddle": "Ti–Cl 3.27 Å", "log10_prefactor": 13.0}, {"step": "TiCpCl* → Ti(Cp)* + Cl*", "times": "5", "rev-vdW-DF2": [-0.61, 0.44, 7.8, 8.8, 9.4], "r²SCAN+rVV10": [-0.62, 0.5, 7.1, 8.2, 9.0], "optB88-vdW": [-0.65, 0.42, 8.0, 8.9, 9.6], "RPBE": [-1.1, 0.11, 11.3, 11.7, 11.9], "bonds_at_the_saddle": "Ti–Cl 2.80 Å", "log10_prefactor": 12.6}, {"step": "Ti(Cp)* → Ti(cyclo[CCHCHCHCH])* + H*", "times": "5", "rev-vdW-DF2": [-0.74, 5.8, 6.9, 7.7], "r²SCAN+rVV10": [-0.78, 0.84, 5.1, 6.4, 7.3], "optB88-vdW": [-0.58, 0.88, 4.6, 6.0, 6.9], "RPBE": [-0.17, 1.09, 2.4, 4.2, 5.4], "bonds_at_the_saddle": "C–H 1.52 Å", "log10_prefactor": 13.7}, {"step": "Ti(cyclo[CCHCHCHCH])* → Ti* + cyclo[CCHCHCHCH]*", "times": "5", "rev-vdW-DF2": [0.32, 0.75, 4.6, 5.9, 6.9], "r²SCAN+rVV10": [0.43, 0.9, 3.0, 4.6, 5.8], "optB88-vdW": [0.36, 0.74, 4.7, 6.1, 7.1], "RPBE": [0.55, 0.95, 2.5, 4.3, 5.5], "bonds_at_the_saddle": "Ti–C 3.96 Å", "log10_prefactor": 12.6}, {"step": "cyclo[CCHCHCHCH]* → cyclo[CCCHCHCH]* + H*", "times": "5", "rev-vdW-DF2": [-1.62, 0.3, 10.9, 11.2, 11.5], "r²SCAN+rVV10": [-1.73, 0.31, 10.7, 11.1, 11.4], "optB88-vdW": [-1.61, 0.34, 10.4, 10.8, 11.1], "RPBE": [-1.49, 0.37, 10.1, 10.6, 10.9], "bonds_at_the_saddle": "C–H 1.44 Å", "log10_prefactor": 13.8}, {"step": "cyclo[CCCHCHCH]* → cyclo[CCCCHCH]* + H*", "times": "5", "rev-vdW-DF2": [-0.99, 1.29, 0.8, 2.9, 4.4], "r²SCAN+rVV10": [-1.05, 1.36, 0.0, 2.2, 3.8], "optB88-vdW": [-0.93, 1.37, -0.1, 2.2, 3.8], "RPBE": [-0.78, 1.44, -0.9, 1.5, 3.3], "bonds_at_the_saddle": "C–H 1.68 Å", "log10_prefactor": 14.2}, {"step": "1/3 Ti5Si3(s) → 5/3 Ti(s) + Si*", "times": "5", "reaction_energy_eV": {"rev-vdW-DF2": 1.81, "r²SCAN+rVV10": 2.02, "optB88-vdW": 1.73, "RPBE": 1.91}}, {"step": "Ti(s) → Ti*", "times": "25/3", "reaction_energy_eV": {"rev-vdW-DF2": 0.0, "r²SCAN+rVV10": 0.03, "optB88-vdW": 0.03, "RPBE": -0.03}}, {"step": "Cl* + Si* → SiCl*", "times": "5", "rev-vdW-DF2": [1.47, 1.53, -2.9, -0.1, 1.9], "r²SCAN+rVV10": [1.6, 1.68, -4.5, -1.4, 0.8], "optB88-vdW": [1.46, 1.49, -2.5, 0.3, 2.2], "RPBE": [1.27, 1.33, -0.8, 1.6, 3.4], "bonds_at_the_saddle": "Si–Cl 2.59 Å", "log10_prefactor": 13.3}, {"step": "SiCl* + Cl* → SiCl2*", "times": "5", "rev-vdW-DF2": [0.86, 1.5, -3.2, -0.4, 1.5], "r²SCAN+rVV10": [0.87, 1.5, -3.3, -0.5, 1.5], "optB88-vdW": [0.82, 1.42, -2.3, 0.3, 2.1], "RPBE": [0.66, 1.11, 0.9, 3.0, 4.5], "bonds_at_the_saddle": "Si–Cl 3.13 Å", "log10_prefactor": 12.7}, {"step": "SiCl2* + Cl* → SiCl3*", "times": "5", "rev-vdW-DF2": [1.49, 2.11, -9.3, -5.4, -2.6], "r²SCAN+rVV10": [1.47, 2.27, -11.0, -6.7, -3.8], "optB88-vdW": [1.48, 2.07, -8.8, -5.0, -2.3], "RPBE": [1.27, 1.94, -7.4, -3.8, -1.3], "bonds_at_the_saddle": "Si–Cl 3.09 Å", "log10_prefactor": 13.2}]}, {"dose": "SiHCl3", "sum": "40/3 Ti* + 27 SiHCl3(g) + 5 cyclo[CCCCHCH]* + 5 SiCl3* + 15 H* → 8/3 Ti5Si3(s) + 24 SiCl4(g) + 5 CpH(g) + 11 H2(g)", "steps": [{"step": "SiHCl3(g) → SiHCl3*", "times": "27", "rev-vdW-DF2": [-2.62, 0.0, 4.8, 4.8, 4.8], "r²SCAN+rVV10": [-2.68, 0.0, 4.8, 4.8, 4.8], "optB88-vdW": [-2.58, 0.0, 4.8, 4.8, 4.8], "RPBE": [-1.41, 0.0, 4.8, 4.8, 4.8]}, {"step": "SiHCl3* → SiCl3* + H*", "times": "27", "rev-vdW-DF2": [-1.44, 0.3, 9.7, 10.2, 10.6], "r²SCAN+rVV10": [-1.54, 0.3, 9.7, 10.2, 10.6], "optB88-vdW": [-1.39, 0.33, 9.4, 10.0, 10.3], "RPBE": [-1.26, 0.35, 9.2, 9.8, 10.2], "bonds_at_the_saddle": "Si–H 2.09 Å", "log10_prefactor": 12.9}, {"step": "cyclo[CCCCHCH]* + H* → cyclo[CCCHCHCH]*", "times": "5", "rev-vdW-DF2": [0.99, 2.27, -10.6, -6.4, -3.4], "r²SCAN+rVV10": [1.05, 2.41, -12.0, -7.6, -4.5], "optB88-vdW": [0.93, 2.3, -10.9, -6.6, -3.6], "RPBE": [0.78, 2.22, -10.0, -5.9, -3.0], "bonds_at_the_saddle": "C–H 1.68 Å", "log10_prefactor": 13.6}, {"step": "cyclo[CCCHCHCH]* + H* → cyclo[CCHCHCHCH]*", "times": "5", "rev-vdW-DF2": [1.62, 1.91, -6.7, -3.2, -0.8], "r²SCAN+rVV10": [1.73, 2.04, -8.1, -4.3, -1.7], "optB88-vdW": [1.61, 1.95, -7.1, -3.6, -1.0], "RPBE": [1.49, 1.86, -6.1, -2.7, -0.3], "bonds_at_the_saddle": "C–H 1.44 Å", "log10_prefactor": 13.6}, {"step": "cyclo[CCHCHCHCH]* + H* → (Cp)*", "times": "5", "rev-vdW-DF2": [0.9, 1.66, -4.7, -1.6, 0.6], "r²SCAN+rVV10": [1.01, 1.79, -6.0, -2.7, -0.4], "optB88-vdW": [0.83, 1.65, -4.6, -1.5, 0.7], "RPBE": [0.69, 1.54, -3.4, -0.5, 1.5], "bonds_at_the_saddle": "C–H 1.53 Å", "log10_prefactor": 13.0}, {"step": "(Cp)* + H* → CpH*", "times": "5", "rev-vdW-DF2": [1.38, 1.88, -6.7, -3.3, -0.8], "r²SCAN+rVV10": [1.42, 2.0, -8.0, -4.3, -1.7], "optB88-vdW": [1.42, 1.95, -7.5, -3.9, -1.4], "RPBE": [1.39, 1.88, -6.8, -3.3, -0.9], "bonds_at_the_saddle": "C–H 1.45 Å", "log10_prefactor": 13.3}, {"step": "CpH* → CpH(g)", "times": "5", "rev-vdW-DF2": [2.26, 2.26, -5.9, -1.8, 1.1], "r²SCAN+rVV10": [2.37, 2.37, -7.2, -2.8, 0.2], "optB88-vdW": [2.1, 2.1, -4.2, -0.4, 2.3], "RPBE": [9.9, 11.3, 12.2], "log10_prefactor": 18.1}, {"step": "SiCl3* → SiCl2* + Cl*", "times": "8", "rev-vdW-DF2": [-1.49, 0.63, 6.4, 7.5, 8.3], "r²SCAN+rVV10": [-1.47, 0.8, 4.5, 6.0, 7.0], "optB88-vdW": [-1.48, 0.59, 6.8, 7.8, 8.6], "RPBE": [-1.27, 0.67, 5.9, 7.2, 8.0], "bonds_at_the_saddle": "Si–Cl 3.09 Å", "log10_prefactor": 13.0}, {"step": "SiCl2* → SiCl* + Cl*", "times": "8", "rev-vdW-DF2": [-0.86, 0.64, 6.3, 7.5, 8.3], "r²SCAN+rVV10": [-0.87, 0.63, 6.3, 7.5, 8.3], "optB88-vdW": [-0.82, 0.59, 6.7, 7.8, 8.6], "RPBE": [-0.66, 0.44, 8.3, 9.1, 9.7], "bonds_at_the_saddle": "Si–Cl 3.13 Å", "log10_prefactor": 13.1}, {"step": "SiCl* → Cl* + Si*", "times": "8", "rev-vdW-DF2": [-1.47, 0.06, 11.9, 12.0, 12.0], "r²SCAN+rVV10": [-1.6, 0.08, 11.6, 11.8, 11.9], "optB88-vdW": [-1.46, 0.03, 12.1, 12.2, 12.2], "RPBE": [-1.27, 0.06, 11.9, 12.0, 12.0], "bonds_at_the_saddle": "Si–Cl 2.59 Å", "log10_prefactor": 12.5}, {"step": "SiCl3* + Cl* → SiCl4*", "times": "24", "rev-vdW-DF2": [2.46, 2.48, -13.1, -8.5, -5.3], "r²SCAN+rVV10": [2.62, 2.65, -15.0, -10.1, -6.6], "optB88-vdW": [2.39, 2.4, -12.3, -7.8, -4.7], "RPBE": [2.21, 2.21, -10.3, -6.2, -3.3], "bonds_at_the_saddle": "Cl–Si 2.79 Å", "log10_prefactor": 13.2}, {"step": "SiCl4* → SiCl4(g)", "times": "24", "rev-vdW-DF2": [2.35, 2.35, -8.3, -4.1, -1.2], "r²SCAN+rVV10": [2.31, 2.31, -7.9, -3.8, -0.9], "optB88-vdW": [2.35, 2.35, -8.2, -4.1, -1.1], "RPBE": [0.93, 0.93, 6.8, 8.4, 9.4], "log10_prefactor": 16.6}, {"step": "2 H* → H2*", "times": "11", "rev-vdW-DF2": [2.3, 2.41, -12.1, -7.6, -4.4], "r²SCAN+rVV10": [2.49, 2.59, -14.1, -9.2, -5.8], "optB88-vdW": [2.28, 2.4, -12.1, -7.5, -4.4], "RPBE": [2.16, 2.29, -10.9, -6.5, -3.5], "bonds_at_the_saddle": "H–H 0.84 Å", "log10_prefactor": 13.6}, {"step": "H2* → H2(g)", "times": "11", "rev-vdW-DF2": [0.38, 0.38, 10.9, 11.4, 11.8], "r²SCAN+rVV10": [0.42, 0.42, 10.5, 11.1, 11.5], "optB88-vdW": [0.36, 0.36, 11.2, 11.7, 12.0], "RPBE": [0.17, 0.17, 13.0, 13.1, 13.1], "log10_prefactor": 14.8}, {"step": "Ti* → Ti(s)", "times": "40/3", "reaction_energy_eV": {"rev-vdW-DF2": 0.0, "r²SCAN+rVV10": -0.03, "optB88-vdW": -0.03, "RPBE": 0.03}}, {"step": "Ti(s) + Si* → TiSi(s)", "times": "40/3", "reaction_energy_eV": {"rev-vdW-DF2": -1.29, "r²SCAN+rVV10": -1.45, "optB88-vdW": -1.22, "RPBE": -1.39}}, {"step": "5/2 TiSi(s) → 1/2 Ti5Si3(s) + Si*", "times": "16/3", "reaction_energy_eV": {"rev-vdW-DF2": 0.51, "r²SCAN+rVV10": 0.6, "optB88-vdW": 0.47, "RPBE": 0.6}}]}]}, "competing_reactions": {"fastest_steps_of_each_reactant_and_ligand": {"TiCpCl3*": [{"step": "TiCpCl3* → TiCpCl2* + Cl*", "note": "Its top isn't a converged saddle, but is held where a learned potential's was.", "rev-vdW-DF2": [-2.63, 0.01, 12.1, 12.1, 12.1], "r²SCAN+rVV10": [-2.61, 0.01, 12.1, 12.1, 12.1], "optB88-vdW": [-2.4, 0.01, 12.2, 12.2, 12.2], "RPBE": [-1.79, 0.0, 12.3, 12.3, 12.3], "log10_prefactor": 12.2}, {"step": "TiCpCl3* → Ti(cyclo[CCHCHCHCH])Cl3* + H*", "note": "Its lowest proposed path had no saddle. Any further barrier is the height of a pose on that path over the lowest one.", "rev-vdW-DF2": [-2.32, 6.0, 7.2, 8.0], "r²SCAN+rVV10": [-2.31, 0.76, 6.2, 7.3, 8.1], "optB88-vdW": [-2.06, 6.1, 7.2, 8.1], "RPBE": [-1.33, 0.84, 5.4, 6.7, 7.6], "log10_prefactor": 14.0}, {"step": "TiCpCl3* → TiCl3* + (Cp)*", "rev-vdW-DF2": [-1.88, 1.34, -0.1, 2.3, 4.0], "r²SCAN+rVV10": [-1.84, 1.42, -0.9, 1.6, 3.4], "optB88-vdW": [-1.69, 1.3, 0.3, 2.6, 4.2], "RPBE": [-1.31, 1.49, -1.7, 1.0, 2.9], "bonds_at_the_saddle": "Ti–C 2.25 Å", "log10_prefactor": 14.0}, {"step": "TiCpCl3* → TiCpCl3(g)", "rev-vdW-DF2": [2.57, 2.57, -8.2, -3.6, -0.4], "r²SCAN+rVV10": [2.69, 2.69, -9.5, -4.7, -1.4], "optB88-vdW": [2.6, 2.6, -8.5, -3.9, -0.7], "RPBE": [1.03, 1.03, 8.1, 9.9, 11.0], "log10_prefactor": 19.0}], "SiHCl3*": [{"step": "SiHCl3* → SiHCl2* + Cl*", "rev-vdW-DF2": [-1.95, 0.05, 12.3, 12.4, 12.5], "r²SCAN+rVV10": [-2.05, 0.11, 11.7, 11.9, 12.1], "optB88-vdW": [-1.89, 0.02, 12.7, 12.7, 12.8], "RPBE": [-1.64, 0.17, 11.0, 11.3, 11.6], "bonds_at_the_saddle": "Cl–Si 2.46 Å", "log10_prefactor": 12.9}, {"step": "SiHCl3* → SiCl3* + H*", "values": "as above"}, {"step": "SiHCl3* → SiHCl3(g)", "rev-vdW-DF2": [2.62, 2.62, -10.5, -5.7, -2.4], "r²SCAN+rVV10": [2.68, 2.68, -11.1, -6.3, -2.9], "optB88-vdW": [2.58, 2.58, -10.0, -5.3, -2.1], "RPBE": [1.41, 1.41, 2.5, 4.9, 6.6], "log10_prefactor": 17.3}], "H2*": [{"step": "H2* → 2 H*", "rev-vdW-DF2": [-2.3, 0.1, 11.6, 11.7, 11.8], "r²SCAN+rVV10": [-2.49, 0.1, 11.6, 11.8, 11.9], "optB88-vdW": [-2.28, 0.12, 11.4, 11.6, 11.7], "RPBE": [-2.16, 0.12, 11.4, 11.6, 11.7], "bonds_at_the_saddle": "H–H 0.84 Å", "log10_prefactor": 12.7}, {"step": "H2* → H2(g)", "values": "as above"}, {"step": "H2* + Cl* → HCl* + H*", "note": "Its top isn't a converged saddle, but is held where a learned potential's was.", "rev-vdW-DF2": [1.39, 1.59, -3.3, -0.6, 1.4], "r²SCAN+rVV10": [1.4, 1.61, -3.5, -0.7, 1.2], "optB88-vdW": [1.4, 1.6, -3.5, -0.7, 1.3], "RPBE": [1.17, 1.42, -1.5, 1.0, 2.7], "log10_prefactor": 13.4}], "(Cp)*": [{"step": "(Cp)* → cyclo[CCHCHCHCH]* + H*", "rev-vdW-DF2": [-0.9, 0.76, 6.1, 7.3, 8.1], "r²SCAN+rVV10": [-1.01, 0.78, 5.9, 7.1, 8.0], "optB88-vdW": [-0.83, 0.82, 5.4, 6.8, 7.7], "RPBE": [-0.69, 0.85, 5.1, 6.5, 7.4], "bonds_at_the_saddle": "C–H 1.53 Å", "log10_prefactor": 14.0}]}, "the_precursor_alone": {"about": "One dose and purge of the precursor on the clean face at 400 °C, in rev-vdW-DF2's simulation.", "gases_given_off_less_taken_up_per_nm2": {"H2(g)": 4.7, "TiCpCl3(g)": -3.9, "TiCl4(g)": 2.8, "TiCl3(g)": 0.066}, "left_on_each_nm2": {"cyclo[CCCCHCH]*": 3.8, "H*": 2.1, "Ti*": 0.93}, "one_of_its_routes": "TiCpCl3(g) → 3/4 TiCl4(g) + 1/4 Ti* + cyclo[CCCCHCH]* + 3/2 H2(g)", "steps": [{"step": "TiCpCl3(g) → TiCpCl3*", "values": "as above"}, {"step": "TiCpCl3* → TiCpCl2* + Cl*, with no saddle by assumption", "values": "as above"}, {"step": "TiCpCl2* → TiCpCl* + Cl*", "values": "as above"}, {"step": "TiCpCl* → Ti(Cp)* + Cl*", "values": "as above"}, {"step": "Ti(Cp)* → Ti(cyclo[CCHCHCHCH])* + H*", "values": "as above"}, {"step": "Ti(cyclo[CCHCHCHCH])* → Ti* + cyclo[CCHCHCHCH]*", "values": "as above"}, {"step": "cyclo[CCHCHCHCH]* → cyclo[CCCHCHCH]* + H*", "values": "as above"}, {"step": "cyclo[CCCHCHCH]* → cyclo[CCCCHCH]* + H*", "values": "as above"}, {"step": "Ti* + Cl* → TiCl*", "times": "3/4", "rev-vdW-DF2": [0.4, 0.86, 4.0, 5.6, 6.7], "r²SCAN+rVV10": [0.39, 0.9, 3.6, 5.3, 6.5], "optB88-vdW": [0.36, 0.82, 4.5, 6.0, 7.1], "RPBE": [0.2, 0.74, 5.3, 6.7, 7.6], "bonds_at_the_saddle": "Ti–Cl 2.94 Å", "log10_prefactor": 13.2}, {"step": "TiCl* + Cl* → TiCl2*", "times": "3/4", "rev-vdW-DF2": [0.51, 0.85, 4.0, 5.6, 6.7], "r²SCAN+rVV10": [0.51, 0.89, 3.6, 5.3, 6.4], "optB88-vdW": [0.47, 0.8, 4.6, 6.1, 7.1], "RPBE": [0.37, 0.74, 5.2, 6.6, 7.5], "bonds_at_the_saddle": "Ti–Cl 2.83 Å", "log10_prefactor": 13.1}, {"step": "TiCl2* + Cl* → TiCl3*", "times": "3/4", "rev-vdW-DF2": [0.57, 0.94, 3.1, 4.8, 6.0], "r²SCAN+rVV10": [0.56, 0.98, 2.7, 4.5, 5.8], "optB88-vdW": [0.53, 0.9, 3.5, 5.2, 6.4], "RPBE": [0.45, 0.88, 3.7, 5.4, 6.5], "bonds_at_the_saddle": "Ti–Cl 2.91 Å", "log10_prefactor": 13.1}, {"step": "TiCl3* + Cl* → TiCl4*, with no saddle by assumption", "times": "3/4", "note": "Many starts of TiCl4* fell apart as they relaxed on the learned potential PET-MAD, so the simulation lets it split and rejoin with no saddle, beside any path that has one. DFT didn't test that.", "reaction_energy_eV": {"rev-vdW-DF2": 2.29, "r²SCAN+rVV10": 2.37, "optB88-vdW": 2.17, "RPBE": 1.97}}, {"step": "TiCl4* → TiCl4(g)", "times": "3/4", "rev-vdW-DF2": [2.75, 2.75, -11.5, -6.6, -3.2], "r²SCAN+rVV10": [2.92, 2.92, -13.4, -8.1, -4.5], "optB88-vdW": [2.77, 2.77, -11.8, -6.8, -3.4], "RPBE": [1.37, 1.37, 3.1, 5.5, 7.1], "log10_prefactor": 17.6}, {"step": "2 H* → H2*", "times": "3/2", "values": "as above"}, {"step": "H2* → H2(g)", "times": "3/2", "values": "as above"}]}, "by_thermodynamics": {"about": "Each reactant's most favourable overall reaction by itself or with the film, whatever its rate, among the calculated solids and this network's gases, by rev-vdW-DF2's free energy at 300 °C.", "TiCpCl3": {"reaction": "32/5 Ti5Si3(s) + TiCpCl3(g) → 24/5 Ti5Si4(s) + 3/2 TiCl2(s) + 5/2 TiH2(s) + 5 TiC(s)", "electronic energy, and free energy at 200, 300 and 400 °C with each gas at 1 bar, in eV": {"rev-vdW-DF2": [-9.52, -8.27, -7.92, -7.57], "r²SCAN+rVV10": [-9.93, -8.68, -8.33, -7.98], "optB88-vdW": [-10.07, -8.82, -8.47, -8.12], "RPBE": [-4.8, -3.56, -3.21, -2.85]}, "agreement": "The functionals agree on the sign at 300 °C, where they differ by up to 5.26 eV, or 75% of its mean size."}, "SiHCl3": {"reaction": "13/5 Ti5Si3(s) + SiHCl3(g) → 11/5 Ti5Si4(s) + 3/2 TiCl2(s) + 1/2 TiH2(s)", "electronic energy, and free energy at 200, 300 and 400 °C with each gas at 1 bar, in eV": {"rev-vdW-DF2": [-3.47, -2.26, -2.03, -1.79], "r²SCAN+rVV10": [-3.56, -2.35, -2.11, -1.88], "optB88-vdW": [-3.7, -2.49, -2.25, -2.01], "RPBE": [-1.54, -0.33, -0.09, 0.15]}, "agreement": "The functionals agree on the sign at 300 °C, where they differ by up to 2.16 eV, or 133% of its mean size."}, "H2": "none"}, "decomposition_in_the_gas": {"method": "Single points in Gaussian bases in our DFT code, on PBE0-D3(BJ) structures, for the single steps that a search with the learned potential OrbMol-v2 found likeliest. Saddles have transition-state theory's rates, and bonds that break without one a ceiling, from rejoining at every collision. The rates are for 10 Pa of the vapour in 100 Pa of N2, and are forward ones alone, so less is lost where the products rejoin. Surfaces, chains and routes of several steps aren't counted, and can be far faster. Against 5 measured rates of silanes' and aluminium alkyls' eliminations at high pressure, the rates were off by a mean factor of 18.1 in ωB97M-V, 19.8 in PBE0-D3(BJ) and 86.0 in r²SCAN-D4. As free-energy barriers, in ωB97M-V, 8 differences between them of over 0.2 eV (0.68 on average) were 29% off, and 100% had the right sign. So ωB97M-V missed our pass mark (tenfold, with differences under 50% off and 85% right in sign). No transition metal's rate was checked, nor the slowing at low pressure. These rates aren't in the simulation.", "TiCpCl3": {"fastest_at_400_°C": "TiCpCl3 → TiCl3 + Cp", "doubts": ["Some of these results are doubtful; see the notes after them."], "log10 of a ceiling on the calculated channels' forward rate per second at 200, 300 and 400 °C": {"ωB97M-V": [-12.3, -6.8, -3.0], "PBE0-D3(BJ)": [-13.6, -7.9, -3.9], "r²SCAN-D4": [-15.0, -9.1, -4.9], "ωB97M(2)": [-17.0, -10.7, -6.3], "CCSD(T)": [-16.8, -10.5, -6.1]}, "notes_on_the_results": {"doubts": ["ωB97M-V's energy of TiCpCl3 → TiCl3 + Cp is 40 kJ/mol below CCSD(T)'s 346 (both electronic), so the main value is unsure."]}}, "SiHCl3": {"fastest_at_400_°C": "SiHCl3 → SiCl2 + HCl", "log10 of the calculated channels' forward rate per second at 200, 300 and 400 °C": {"ωB97M-V": [-18.0, -12.5, -8.6], "PBE0-D3(BJ)": [-16.2, -11.0, -7.4], "r²SCAN-D4": [-15.6, -10.5, -7.0], "ωB97M(2)": [-18.8, -13.1, -9.2], "CCSD(T)": [-18.4, -12.8, -8.9]}}, "H2": {"fastest_at_400_°C": "H2 → 2 H", "log10 of a ceiling on the calculated channels' forward rate per second at 200, 300 and 400 °C": {"ωB97M-V": [-39.8, -31.6, -25.8], "PBE0-D3(BJ)": [-38.0, -30.1, -24.5], "r²SCAN-D4": [-39.4, -31.3, -25.6], "ωB97M(2)": [-39.8, -31.6, -25.8], "CCSD(T)": [-40.2, -31.9, -26.1]}}}}, "simulated_growth": {"about": "Simulated every 25 °C. Growth is the metal's atoms a nm² in the last cycle, and counts from 0.15. It's unlimited, as in chemical vapour deposition, if it's over 30 or if a dose of the precursor by itself still deposits over a quarter as much after 200 to 1,900 s of it, on the shared steps, which lack any traps or routes that this cycle's add. That deposit may then still be changing, by tenfold or more. What one reactant deposits otherwise is named at about that share, and etching is a net loss of the metal. Such rates assume an endless supply of gas. Self-limited growth needn't be saturated, since the cycle may clear the residues that stop a reactant by itself. A window is where growth is self-limited, the metal's share of the deposit is within 9 at.% of the film's, the precursor doesn't go on depositing with its residues, and no foreign solid is named. One is named only if it's favoured at the end of every dose (in unlimited growth, of the precursor's), among the elements and the incomplete set of compounds, nearly all binary, that were calculated. The face also has to hold over one atom a nm² of each of its foreign elements, even if only in whole ligands, so a solid may be favoured within a window too. Of several, the one that gains most for each of its atoms is named, though another may be more stable. All four functionals put every checked deposition from a halide, a carbonyl or RuO4 too far uphill, by about half of its enthalpy's mean size, so a lack of growth, or etching, may be false even where they agree.", "doubt": "The precursor's carbon has no sink in the model's main runs, so any that stays shuts the face, and limits the growth by assumption. A lack of deposition by the precursor alone, or a window's upper end, is therefore no sign that it's stable. In the other limit, if its carbon can also become graphite with no barrier, which may be too easy, the precursor alone still stops up to 650 °C in rev-vdW-DF2. Other residues, or fragments that don't reach bare C, can still shut the face, so that is no sign of stability either. In rev-vdW-DF2 at 300 to 400 °C a dose converts or removes nearly all of the main solid in the one layer within reach, so with a deeper reach it might go on.", "rev-vdW-DF2": {"outcomes": {"50 to 150 °C": "no growth of Ti5Si3, with solid TiCl3 favoured", "175 to 200 °C": "no growth of Ti5Si3", "225 to 275 °C": "etching, with solid TiC favoured", "300 °C": "etching, with solid TiC favoured; a dose converts or removes nearly all of the main solid within reach, so the amounts may depend on that assumed depth", "325 °C": "etching; a dose converts or removes nearly all of the main solid within reach, so the amounts may depend on that assumed depth", "350 to 650 °C": "etching, with solid C favoured; a dose converts or removes nearly all of the main solid within reach, so the amounts may depend on that assumed depth"}, "°C": [100, 150, 200, 250, 300, 350, 400], "Ti in a cycle": [0, 0, -0.057, -0.62, -6.1, -9.4, -9.4], "Si in a cycle": [0, 0, -0.034, -0.37, -3.7, -5.6, -5.6], "Ti from the precursor alone, with no sink for its carbon": [0, 0, 0, 0, 0, 0, 0], "Ti from the precursor alone, if its residues can form solids, and its carbon graphite, with no barrier": [0, 0, 0, 0, 0, 0, 0.017], "still_changing_in_the_last_cycle": "125 °C", "C left in broken ligands by its first dose": [7.5, 7.2, 7.1, 6.8, 6.6, 11, 19], "at_200_°C_where_the_cycles_give_no_growth": {"left_on_each_nm2": {"H*": 3.6, "SiCl3*": 3.1, "cyclo[CCCCHCH]*": 1.8, "cyclo[CCCHCHCH]*": 1.7}}}, "r²SCAN+rVV10": {"°C": [100, 150, 200, 250, 300, 350, 400], "Ti in a cycle": [0, -0.0082, -0.0053, -0.054, -0.055, -0.67], "Si in a cycle": [0, 0.016, 0, -0.032, -0.034, -0.4], "Ti from the precursor alone, with no sink for its carbon": [0, 0, 0, 0, 0, 0, 0], "Ti from the precursor alone, if its residues can form solids, and its carbon graphite, with no barrier": [0, 0, 0, 0, 0, 0, 0], "still_changing_in_the_last_cycle": "150, 275, 350 to 425 and 475 to 525 °C", "C left in broken ligands by its first dose": [7.5, 7.0, 7.1, 7.2, 6.2, 6.4, 11], "at_350_°C_where_the_cycles_give_no_growth": {"left_on_each_nm2": {"cyclo[CCCCHCH]*": 4.1, "H*": 2.8, "SiCl3*": 2.6, "SiCl2*": 0.72}}}, "optB88-vdW": {"outcomes": {"50 to 175 °C": "no growth of Ti5Si3, with solid TiCl3 favoured", "200 °C": "no growth of Ti5Si3, with solid TiC favoured", "225 to 300 °C": "etching, with solid TiC favoured", "325 °C": "etching, with solid TiC favoured; a dose converts or removes nearly all of the main solid within reach, so the amounts may depend on that assumed depth", "350 to 650 °C": "etching, with solid C favoured; a dose converts or removes nearly all of the main solid within reach, so the amounts may depend on that assumed depth"}, "°C": [100, 150, 200, 250, 300, 350, 400], "Ti in a cycle": [0, 0, -0.029, -0.3, -1.6, -9.4, -9.4], "Si in a cycle": [0, -0.0062, -0.018, -0.18, -0.98, -5.6, -5.6], "Ti from the precursor alone, with no sink for its carbon": [0, 0, 0, 0, 0, 0, 0], "Ti from the precursor alone, if its residues can form solids, and its carbon graphite, with no barrier": [0, 0, 0, 0, 0, 0, 0], "still_changing_in_the_last_cycle": "125, 175, 250 and 325 °C", "where_the_film_loses_almost_only_Si,_which_can't_last": "150 °C", "C left in broken ligands by its first dose": [7.5, 7.1, 7.2, 7.0, 6.6, 8.5, 20], "at_200_°C_where_the_cycles_give_no_growth": {"left_on_each_nm2": {"cyclo[CCCHCHCH]*": 3.7, "H*": 3.6, "SiCl3*": 3.1, "cyclo[CCCCHCH]*": 0.44}}}, "RPBE": {"outcomes": {"50 to 150 °C": "no growth of Ti5Si3", "175 to 225 °C": "etching", "250 to 350 °C": "etching; a dose converts or removes nearly all of the main solid within reach, so the amounts may depend on that assumed depth", "375 to 575 °C": "etching, with solid C favoured; a dose converts or removes nearly all of the main solid within reach, so the amounts may depend on that assumed depth", "600 to 650 °C": "etching; a dose converts or removes nearly all of the main solid within reach, so the amounts may depend on that assumed depth"}, "°C": [100, 150, 200, 250, 300, 350, 400], "Ti in a cycle": [0, -0.052, -1.0, -8.7, -9.4, -9.4, -9.4], "Si in a cycle": [0, -0.031, -0.62, -5.2, -5.6, -5.6, -5.6], "Ti from the precursor alone, with no sink for its carbon": [0, 0, 0, 0, 0, 0, 0], "Ti from the precursor alone, if its residues can form solids, and its carbon graphite, with no barrier": [0, 0, 0, 0, 0, 0, 0], "C left in broken ligands by its first dose": [5.3, 5.4, 5.5, 6.2, 8.5, 11, 11], "at_150_°C_where_the_cycles_give_no_growth": {"left_on_each_nm2": {"H*": 2.2, "SiCl3*": 1.9, "Cl*": 1.7, "SiCl2*": 1.5}}}, "rev-vdW-DF2, if every adsorbate crowds every other": {"50 to 225 °C": "no growth of Ti5Si3, with solid TiCl3 favoured", "250 °C": "etching, with solid TiCl3 favoured", "275 to 300 °C": "etching, with solid TiC favoured", "325 °C": "etching, with solid TiC favoured; a dose converts or removes nearly all of the main solid within reach, so the amounts may depend on that assumed depth", "350 °C": "etching; a dose converts or removes nearly all of the main solid within reach, so the amounts may depend on that assumed depth", "375 °C": "etching, with solid TiC favoured", "400 to 525 °C": "no growth of Ti5Si3, with solid TiC favoured", "550 to 650 °C": "etching, with solid TiC favoured"}, "rev-vdW-DF2, if a metal atom can join or leave the film with one halogen, as at a kink": {"50 to 75 °C": "no growth of Ti5Si3", "100 to 125 °C": "no growth of Ti5Si3, with solid TiCl3 favoured", "150 to 200 °C": "no growth of Ti5Si3", "225 °C": "etching", "250 to 275 °C": "etching, with solid TiC favoured", "300 °C": "etching, with solid TiC favoured; a dose converts or removes nearly all of the main solid within reach, so the amounts may depend on that assumed depth", "325 °C": "etching; a dose converts or removes nearly all of the main solid within reach, so the amounts may depend on that assumed depth", "350 to 650 °C": "etching, with solid C favoured; a dose converts or removes nearly all of the main solid within reach, so the amounts may depend on that assumed depth"}}, "one_simulated_cycle": {"about": "Cycle 100 of rev-vdW-DF2's simulation at 400 °C, on each nm². Only the largest amounts are given.", "doses": [{"dose": "TiCpCl3", "gases_given_off_less_taken_up": {"TiCl4(g)": 0.32, "TiCl3(g)": 0.015}, "left_after_its_purge": {"cyclo[CCCCHCH]*": 2.3, "H*": 2.1, "SiCl3*": 2.0, "C*": 1.7, "SiCl2*": 1.1, "CHCHC*": 0.94}, "change_in_solids": {"Ti5Si3(s)": -0.36, "Ti5Si4(s)": 0.28}}, {"dose": "SiHCl3", "gases_given_off_less_taken_up": {"SiHCl3(g)": -160, "SiCl2(g)": 81, "SiCl4(g)": 53, "H2(g)": 51, "SiH2Cl2(g)": 26, "TiCl4(g)": 9.0, "TiCpCl3(g)": 0.0056}, "left_after_its_purge": {"SiCl3*": 3.2, "cyclo[CCCCHCH]*": 2.3, "H*": 2.1, "C*": 1.8, "CHCHC*": 0.94, "C2*": 0.064}, "change_in_solids": {"Ti5Si3(s)": -1.5, "Ti5Si4(s)": -0.28}}, {"dose": "H2", "gases_given_off_less_taken_up": {"SiCl4(g)": 0.017}, "left_after_its_purge": {"SiCl3*": 3.1, "cyclo[CCCCHCH]*": 2.3, "H*": 2.1, "C*": 1.8, "CHCHC*": 0.94, "C2*": 0.064}, "change_in_solids": {}}]}, "simulated_window_up_to_400_°C": {"rev-vdW-DF2": "none", "r²SCAN+rVV10": "none", "optB88-vdW": "none", "RPBE": "none", "agreement": "No functional has one.", "rev-vdW-DF2, if every adsorbate crowds every other": "none", "rev-vdW-DF2, if a metal atom can join or leave the film with one halogen, as at a kink": "none"}}